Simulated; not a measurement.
{"material": "AuSn with Al on 1 of 10 Sn sites", "family": "alloyed compounds of solder joints and wire bonds", "design": {"compound": "AuSn", "pad_additive": "none", "pad_percent": 50, "solder_additive": "Al", "solder_percent": 10}, "formula": "Au10Sn9Al", "started_from": "a measured structure of the plain compound (Zeitschrift für Physikalische Chemie, Abteilung B: Chemie der Elementarprozesse, Aufbau der Materie 14, 91, 1931; Crystallography Open Database 1510301)", "space_group_of_that_start": "P6_3/mmc", "method": "r²SCAN, at 0 K, with the cell and atoms relaxed and without spin–orbit coupling", "check_against_measurements": {"summary": "For plain compounds the change of volume passed its check against diffraction, where differences between two missed by 1.6 percentage points (root mean square, 106 crystals), or 2.1 for those of Fe and Co (19). So did an additive's effect on it in alloys without Fe or Co, missing by 0.8 in 10 series. The heat was compared with calorimetry on 52 crystals, and on 11 additions, whose effects it missed by 3.7 kJ for each mole of atoms, against a bar of 2.5, and the energy above rivals is unchecked.", "properties": {"change of volume": {"bar": "missed, with an error in an additive's effect of 1.01 percentage points in alloys with Fe or Co, the only ones that missed, against a bar of 1 and 1.7 for predicting no change", "least_change_taken_as_resolved": "2.2 percentage points"}, "heat of reaction": {"bar": "missed, with an error in a change of 11 kJ for each mole of atoms, against a bar of 8 and 27 for predicting no change", "least_change_taken_as_resolved": "11.1 kJ/mol of atoms"}}}, "warnings": "The compound is in the lowest of the ordered structures that were tried, which isn't always the one that is known, and it may form only when hot or under pressure. Most measured compounds of Cu, Ni, Fe and Co give out more heat than is calculated, so a positive heat needn't mean that one doesn't form. The rivals are the elements and a list of binary compounds, calculated in the same way, with no solid solutions or ternary compounds. Phonons aren't tested.", "volume_change_on_forming_from_the_solid_elements_percent": 2.42, "heat_of_formation_kJ_per_mole_of_atoms": -19.25, "energy_above_its_rivals_kJ_per_mole_of_atoms": 1.39, "rivals_lowest_mixture_by_shares_of_the_atoms": {"AuAl": 0.1, "AuSn": 0.9}, "largest_move_of_an_atom_on_relaxing_angstrom": 0.22, "largest_strain_of_the_cells_shape_percent": 1.1, "passes_the_test_of_stability": true, "test_of_stability": "On relaxing, no atom moves by over 0.6 Å and the cell's shape strains by at most 12%. The crystal also lies at most 5 kJ for each mole of atoms above its rivals, or, if the compound without additives already lies above its own rivals, at most 5 kJ more than that.", "volume_cubic_angstrom_per_atom": 22.5, "density_g_per_cm3": 11.31, "structure_before_relaxing": {"cell_angstrom": [[8.5417, -3.7544, 0.0], [8.5417, 3.7544, 0.0], [-0.2909, 0.0, 7.0274]], "symbols": ["Au", "Au", "Al", "Sn", "Au", "Au", "Sn", "Sn", "Au", "Au", "Sn", "Sn", "Au", "Au", "Sn", "Sn", "Au", "Au", "Sn", "Sn"], "fractional_positions": [[0.7, 0.4, 0.35], [0.8, 0.5, 0.05], [0.48333, 0.51667, 0.0], [0.91667, 0.28333, 0.7], [0.1, 0.8, 0.15], [0.2, 0.9, 0.85], [0.88333, 0.91667, 0.8], [0.31667, 0.68333, 0.5], [0.3, 0.0, 0.55], [0.4, 0.1, 0.25], [0.08333, 0.11667, 0.2], [0.51667, 0.88333, 0.9], [0.5, 0.2, 0.95], [0.6, 0.3, 0.65], [0.28333, 0.31667, 0.6], [0.71667, 0.08333, 0.3], [0.9, 0.6, 0.75], [-0.0, 0.7, 0.45], [0.68333, 0.71667, 0.4], [0.11667, 0.48333, 0.1]]}, "structure_after_relaxing": {"cell_angstrom": [[8.5501, -3.7383, -0.0766], [8.5501, 3.7383, -0.0766], [-0.355, -0.0, 7.0425]], "symbols": ["Au", "Au", "Al", "Sn", "Au", "Au", "Sn", "Sn", "Au", "Au", "Sn", "Sn", "Au", "Au", "Sn", "Sn", "Au", "Au", "Sn", "Sn"], "fractional_positions": [[0.68943, 0.39875, 0.33506], [0.77533, 0.5053, 0.0354], [0.48034, 0.51966, 0.0], [0.9203, 0.27992, 0.69409], [0.12136, 0.77817, 0.14666], [0.22183, 0.87864, 0.85334], [0.88385, 0.91859, 0.80654], [0.31896, 0.68104, 0.5], [0.29731, 0.00235, 0.54804], [0.4007, 0.09941, 0.24752], [0.08141, 0.11615, 0.19346], [0.51733, 0.89144, 0.89649], [0.4947, 0.22467, 0.9646], [0.60125, 0.31057, 0.66494], [0.28711, 0.31805, 0.60274], [0.72008, 0.0797, 0.30591], [0.90059, 0.5993, 0.75248], [-0.00235, 0.70269, 0.45196], [0.68195, 0.71289, 0.39726], [0.10856, 0.48267, 0.10351]]}, "additives_sites": "One ordered arrangement, the lowest that the learned potential PET-MAD found on relaxing candidates. It also gave the starting volume.", "unused_percentage": "Where the design's additive is \"none\", nothing is added, and the percentage beside it has no effect.", "run_times": ["search of arrangements with the learned potential PET-MAD (20 atoms): 14 s on 16 vCPUs (Intel Xeon).", "r²SCAN relaxation of the cell, 2 runs (20 atoms): 290 to 1,117 s each on 16 vCPUs (Intel Xeon).", "r²SCAN bands in the DFT code (20 atoms): 130 s on 16 vCPUs (Intel Xeon)."]}